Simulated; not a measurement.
{"formula": "Au2MnSn", "space_group": "P4/mmm", "property": "plasma frequency and Fermi velocity", "method": {"name": "r²SCAN", "program": "The DFT code and BoltzTraP2 26.3.1", "known_error": "In our tests on 28 metals, its plasma frequencies missed the measured ones by 13% in the median and were mostly too high, most of all in the magnets Fe and FeSn, at 1.7 and 2.6 times the measured."}, "notes": ["BoltzTraP2 interpolated the bands from 252 irreducible k-points. The sums over the Fermi surface are at 300 K, without spin–orbit coupling. The plasma frequency is Drude's, unscreened. All electrons are taken to have one mean free path λ, which isn't calculated. Correlations that make electrons heavier are left out.", "These are the figures of the magnetic order that is given, and can change much with that order.", "The remaining notes are on the crystal's structure and ground state.", "r²SCAN can give a metal moments that are too large, or that the real one lacks, and can choose the wrong order."], "structure": {"cell": {"a": 3.501, "c": 6.159}, "sites": [["Au", "2g", 0, 0, 0.2256], ["Mn", "1c", 0.5, 0.5, 0], ["Sn", "1d", 0.5, 0.5, 0.5]], "relaxed_in": "r²SCAN", "starting_structure": "a calculated one from the Alexandria database"}, "values": {"plasma_frequency_eV": 6.09, "rms_fermi_velocity_1e5_m_per_s": 9.59, "resistivity_times_mean_free_path_1e-16_ohm_m2": 13.5, "lowest_plasma_frequency_eV": 5.54, "highest_plasma_frequency_eV": 6.35, "resistivity_times_mean_free_path_along_best_axis_1e-16_ohm_m2": 12.6, "resistivity_times_mean_free_path_along_worst_axis_1e-16_ohm_m2": 16.0, "spin_polarisation_of_current_percent": 9}, "ground_state": {"method": "r²SCAN", "program": "dft", "energy_above_hull_meV_per_atom": 98, "magnetic_order": "ferromagnetic"}, "notes_on_the_results": {"notes": ["The plasma frequency is 6.35 eV in the ab plane and 5.54 along c, with a root mean square of 6.09.", "The resistivity times λ is 12.6 × 10⁻¹⁶ Ω m² in the ab plane and 16.0 along c, with a harmonic mean of 13.5.", "The mean plasma frequency is 4.51 eV for the majority spin and 4.10 eV for the minority spin, which add in squares. In these sums the two spins have 0.11 and 0.18 states per eV and atom, with root-mean-square velocities of 11.6 and 8.14 × 10⁵ m/s. With one relaxation time, the current's spin polarisation is 9%, in favour of the majority spin."]}, "run_times": {"this_property": ["r²SCAN single point with band energies, 3 runs (4 atoms, 2,744 k-points, spin-polarised): from 12 s (bands at 105 k-points) to 16 s (bands at 320 k-points) on 16 vCPUs (AMD EPYC), summing to 40 s.", "BoltzTraP2, band interpolation and Boltzmann transport, 2 runs (4 atoms): 19 s (8 bands, 105 irreducible k-points) and 20 s (10 bands, 252 irreducible k-points) on 4 vCPUs (Intel Xeon).", "Together these used 13 vCPU-minutes."]}}